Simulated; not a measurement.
{"formula": "Al3BC", "space_group": "P6_3/mmc", "property": "Seebeck coefficient against doping and temperature", "of": {"carriers": "holes"}, "method": {"name": "Boltzmann equation at a constant relaxation time, on HSE06's bands with spin–orbit coupling, as our own script fitted them to its levels and r²SCAN's", "program": "The DFT code and BoltzTraP2 26.3.1", "known_error": "In our tests on 16 doped crystals with gaps under 1 eV in r²SCAN, it missed 66 measured coefficients by 20 μV/K in the median, and nine in ten by under 70. Our checks add no k-points between the lines that a note describes, so a value can occasionally be off by several times what they show, above all where many bands cross near an edge, as in a supercell."}, "notes": ["Each mass is that of one parabolic band with as many holes and the same conductivity or Seebeck coefficient. Those are of the holes alone, and count the undoped crystal's own among them.", "The values without an axis are for grains of all orientations side by side.", "While one sign of carrier conducts, the coefficient depends on how the relaxation time changes with energy, and not on its length. The second set of values has scattering in proportion to the density of states, which in doped crystals missed measurements by more, nearly always falling short, and sometimes had the wrong sign.", "The highest power factor is sought among the dopings of 10¹⁷ to 10²¹ per cm³ that give the coefficient the carriers' own sign, and leave the Fermi level within 0.5 eV of the gap.", "Doping only moves the Fermi level in the static crystal's bands, which is crude at 10²¹ per cm³. Phonon drag and polarons are left out, and whether the crystal can be so doped or so heated isn't calculated."], "caution": "Some of these results are doubtful; see the notes after them.", "values": {"net_doping_per_cm3": [1e+18, 1e+19, 1e+20, 1e+21], "seebeck_coefficient_microvolt_per_K": {"300 K": [529, 332, 152, 38], "600 K": [622, 425, 233, 72], "900 K": [563, 473, 278, 99]}, "seebeck_coefficient_with_scattering_by_density_of_states_microvolt_per_K": {"300 K": [477, 282, 109, 34], "600 K": [573, 376, 190, 62], "900 K": [398, 431, 243, 83]}, "seebeck_coefficient_by_axis_microvolt_per_K": {"a": {"300 K": [530, 333, 153, 38], "600 K": [624, 426, 234, 72], "900 K": [581, 474, 279, 99]}, "c": {"300 K": [514, 317, 135, null], "600 K": [594, 397, null, null], "900 K": [null, null, null, null]}}, "conductivity_over_relaxation_time_1e18_per_ohm_m_s": {"300 K": [0.051, 0.51, 5.2, 51], "600 K": [0.051, 0.51, 5.1, 51], "900 K": [0.057, 0.51, 5.1, 50]}, "conductivity_over_relaxation_time_by_axis_1e18_per_ohm_m_s": {"a": {"300 K": [0.072, 0.73, 7.3, 74], "600 K": [0.073, 0.73, 7.3, 74], "900 K": [0.081, 0.73, 7.3, 73]}, "c": {"300 K": [0.0082, 0.081, 0.76, null], "600 K": [0.0069, 0.069, null, null], "900 K": [0.0085, null, null, null]}}, "undoped_seebeck_coefficient_microvolt_per_K": {"600 K": -299, "900 K": -202}, "undoped_seebeck_coefficient_with_scattering_by_density_of_states_microvolt_per_K": {"600 K": -638, "900 K": -428}, "undoped_seebeck_coefficient_by_axis_microvolt_per_K": {"a": {"600 K": -216, "900 K": -137}, "c": {"600 K": -785, "900 K": -592}}, "undoped_conductivity_over_relaxation_time_1e18_per_ohm_m_s": {"600 K": 0.00067, "900 K": 0.03}, "undoped_conductivity_over_relaxation_time_by_axis_1e18_per_ohm_m_s": {"a": {"600 K": 0.00085, "900 K": 0.039}, "c": {"600 K": 0.00029, "900 K": 0.013}}, "undoped_carriers_of_each_sign_per_cm3": {"600 K": 4400000000000000.0, "900 K": 2e+17}, "fermi_level_below_the_valence_band_top_eV": {"300 K": [-0.09, -0.03, 0.05, 0.27], "600 K": [-0.24, -0.12, 0.02, 0.26], "900 K": [-0.4, -0.23, -0.04, 0.26]}, "conductivity_mass_in_electron_masses": {"300 K": [0.55, 0.55, 0.55, 0.55], "600 K": [0.55, 0.55, 0.55, 0.56], "900 K": [0.55, 0.55, 0.55, 0.56]}, "seebeck_mass_in_electron_masses": {"300 K": [1.3, 1.3, 1.3, 1.3], "600 K": [1.4, 1.4, 1.4, 1.2], "900 K": [1.3, 1.3, 1.3, 1.2]}, "highest_power_factor_over_relaxation_time_1e10_W_per_m_K2_s": {"300 K": 12, "600 K": 35, "900 K": 57}, "doping_at_that_power_factor_per_cm3": {"300 K": 2e+20, "600 K": 4e+20, "900 K": 5e+20}, "seebeck_coefficient_at_that_power_factor_microvolt_per_K": {"300 K": 106, "600 K": 139, "900 K": 153}, "gap_of_these_bands_eV": 0.99}, "structure": {"cell": {"a": 3.486, "c": 11.474}, "sites": [["Al", "2b", 0, 0, 0.25], ["Al", "4f", "1/3", "2/3", 0.0757], ["B", "2a", 0, 0, 0], ["C", "2c", "1/3", "2/3", 0.25]], "relaxed_in": "r²SCAN", "starting_structure": "a calculated one from the Materials Project"}, "ground_state": {"method": "r²SCAN", "program": "dft", "energy_above_hull_meV_per_atom": 8, "magnetic_order": "none"}, "notes_on_the_results": {"notes": ["The bands are r²SCAN's, corrected by a fit to HSE06's own levels at 62 k-points. Near the edges the fit misses a point that is left out of it by about 1 meV, on average.", "The bands have a gap of 0.99 eV, against a gap of 0.70 eV in r²SCAN with spin–orbit coupling.", "Within 0.3 eV of their top, the valence bands have maxima at Γ (one valley, shared by 2 bands) and at A (one valley, 0.08 eV lower). Valleys with a barrier of under 15 meV between them count as one. Where two bands cross, the interpolation can make the crossing look like a valley.", "The sums count the calculated bands' states within 1.2 eV of the band edges, with BoltzTraP2's limit on the Fermi function's argument (fd._FD_XMAX) set to 60. For the second set, our script finds the mean squared velocity at each energy in bins of 0.005 meV, on up to eight randomly shifted k-meshes.", "BoltzTraP2 interpolated the bands from 286 k-points that symmetry leaves distinct, and misses further points near the edges by about 2 meV. The crystal's lattice planes lie up to 11.5 Å apart, so each k-point near a band edge was put on a line of 16 across the zone, at right angles to those planes. As a check, the sums were repeated with lines of half as many, and with a Fourier series that is smoother from one line to the next, each time with other random shifts. That changes the given tables of Seebeck coefficients and conductivities by 5% or less, with a coefficient's size taken as at least 86 μV/K and at most 500. Any that it changes by over 5%, or doesn't give, is null, as is an axis's coefficient wherever its conductivity is. So is any mass or power factor that rests on one, or itself changes by over 10%, or whose best doping isn't settled.", "The undoped crystal's own electrons and holes change the coefficient by 10 μV/K or more up to 10¹⁸ per cm³ at 900 K, and the second set's often at heavier doping and lower temperature too. Those values hang on the gap, and on giving electrons and holes the same relaxation time.", "The undoped values hang on the gap, and the coefficient above all on the assumption that electrons and holes have the same relaxation time. At 600 K they hold only for a perfect crystal, since a real one's defects can outnumber so few carriers. At 300 K so few carriers cross the gap that they aren't given.", "The remaining notes are on the crystal's structure and ground state.", "The crystal lies 8 meV per atom above another structure of this formula, one from our own calculations in space group Pnma.", "At its size, the gap in r²SCAN is typically 20 to 40% too narrow, by our tests, and can be under half the real one."]}, "run_times": {"this_property": ["r²SCAN+SOC single point with band energies, 4 runs (10 atoms, 243 k-points): from 8 s (bands at 42 k-points) to 15 s (bands at 102 k-points) on 16 vCPUs (Intel Xeon), summing to 46 s.", "Gaussian-process model of a hybrid's correction to the bands, 3 runs: 1 s each on 4 vCPUs (AMD EPYC), summing to 3 s.", "HSE06+SOC single point with band energies, 2 runs (10 atoms, 72 k-points, light settings): 89 s (bands at 20 k-points) and 2.6 min (bands at 28 k-points) on 16 vCPUs (Intel Xeon).", "r²SCAN+SOC single point with band energies (10 atoms, 243 k-points, bands at 140 k-points): 26 s on 16 vCPUs (Intel Xeon).", "BoltzTraP2, band interpolation and Boltzmann transport, 3 runs (10 atoms, 8 bands): from 12 s (206 irreducible k-points) to 16 s (286 irreducible k-points) on 4 vCPUs (AMD EPYC), summing to 43 s.", "BoltzTraP2, band interpolation and search for valleys (10 atoms, 8 bands, 152 irreducible k-points): 5 s on 4 vCPUs (AMD EPYC).", "Together these used 89 vCPU-minutes."]}}